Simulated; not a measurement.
{"formula": "CCl4", "space_group": "P2_1/c", "property": "band gap", "method": {"name": "HSE06, without phonons or spin–orbit coupling, but for the values that name the coupling", "program": "dft", "known_error": "In our tests on crystals of molecules or rare-gas atoms, HSE06's gap was 2 to 4.6 eV narrower than our G₀W₀'s and 3.8 narrower than one measured band gap, though 0.3 above one edge of absorption."}, "notes": ["HSE06's band edges were sought on its k-mesh, at points where the ground state's bands lie at or near their edges, and where its own levels pointed to a narrower gap. So a place that symmetry doesn't fix is usually taken from those bands, and is only rough.", "Coordinates of k are in the reciprocal axes of the conventional cell."], "structure": {"cell": {"a": 9.157, "b": 5.819, "c": 9.297, "beta": 104.15}, "sites": [["C", "4e", 0.2491, 0.0664, 0.1559], ["Cl", "4e", 0.0946, 0.5733, 0.7021], ["Cl", "4e", 0.2014, 0.1423, 0.6111], ["Cl", "4e", 0.2917, 0.5722, 0.5016], ["Cl", "4e", 0.4083, 0.0535, 0.309]], "relaxed_in": "r²SCAN+rVV10", "starting_structure": "a calculated one from the Materials Cloud three-dimensional crystals database, as copied in the data set Massive Atomic Diversity"}, "values": {"band_gap_eV": 5.88, "gap_type": "indirect", "valence_top_at": "zone-boundary point k = (0.5, 0, 0)", "conduction_bottom_at": "near k = (0.06, 0.37, −0.04)", "least_direct_gap_eV": 5.95, "least_direct_gap_at": "near k = (0, 0.4, 0)", "band_gap_with_spin_orbit_eV": 5.88}, "ground_state": {"method": "r²SCAN+rVV10", "program": "dft", "energy_above_hull_meV_per_atom": 0, "band_gap_eV": 4.6, "magnetic_order": "none"}, "notes_on_the_results": {"notes": ["Spin–orbit coupling doesn't change the gap in r²SCAN on this structure, and so is taken not to change HSE06's."]}, "run_times": {"this_property": ["HSE06 single point with band energies (20 atoms, 12 k-points, bands at 8 k-points): 19 s on 16 vCPUs (AMD EPYC).", "r²SCAN single point (20 atoms, 24 k-points): 12 s on 4 vCPUs (AMD EPYC).", "r²SCAN single point (20 atoms, 80 k-points): 7 s on 16 vCPUs (AMD EPYC).", "r²SCAN single point with band energies, 2 runs (20 atoms, 24 k-points): 7 s (bands at 30 k-points) and 9 s (bands at 74 k-points) on 16 vCPUs (AMD EPYC).", "r²SCAN+SOC single point with band energies (20 atoms, 24 k-points, with a search for the band edges over many further k-points): 15 s on 16 vCPUs (AMD EPYC).", "Together these used 16 vCPU-minutes.", "Of these, the runs added for a study of the band edges with spin–orbit coupling (methods run: r²SCAN, r²SCAN+SOC) used 11 vCPU-minutes.", "A calculation may also rest on runs that weren't added for it."]}}